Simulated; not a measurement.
{"material": "amorphous Sc₀.₈Zr₀.₂O₁.₆ on GaN", "family": "amorphous insulators on GaN and silicon carbide", "design": {"channel": "GaN", "host": "Sc", "guest": "Zr", "share": 0.2, "nitrogen": 0}, "what": "one periodic stack of amorphous Sc₀.₈Zr₀.₂O₁.₆ and GaN(0001), with two interfaces", "formula": "Ga120Sc32Zr8H18N120O73", "method": "Quenched from the melt with the learned potential PET-MAD, and partly relaxed in r²SCAN with the channel's inner planes held. The barriers use this stack's line-up, HSE06 edges for the channel, and dielectric-dependent PBE0 edges for the vibrating glass. The channel is two mirrored halves, whose backs are capped with hydrogen and face each other across a gap.", "check_against_measurements": {"summary": "Barriers for holes were compared with 18 photoemission values from three groups, mostly of simple oxides on GaN. A change of insulator within one group's values was 0.63 eV off, against 1.03 eV for predicting no change, but among the metal oxides alone it was hardly better than predicting no change. Barriers for electrons failed the same check (1.6 eV off, no better than no change), and oxynitrides, the interface's own dipole and the other properties are unchecked.", "properties": {"barrier for holes": {"bar": "missed, with an error in a change of 0.63 eV, where 0.5 was allowed and predicting no change gives 1.03", "least_change_taken_as_resolved": "0.65 eV"}}, "failed": {"barrier for electrons": "an error in a change of 1.63 eV, against a bar of 0.50 and 1.60 for predicting no change"}}, "known_limit": "Against 12 measured cases on GaN and SiC, ten of this method's conduction edges were within about 0.8 eV, as often high as low. MgO's was about 3 eV too low, and that of an oxide of Al and Ti 1.5 eV too high. So a change in the barrier for electrons between insulators was no better than predicting none.", "caveats": ["By our own rule, a cell is partly crystallised if its cations' strongest Bragg peak is over half a perfect crystal's. Glassy ones have 0.15 to 0.4 of it, and some lie between.", "The hybrid's gaps of these glasses can miss those of real films by about 2 eV either way. Silica's is 9.9 eV against a measured 8.9 (Afanas'ev and Stesmans, 2000), and MgO's barriers on GaN are 2.3 eV for holes and 0.1 for electrons, against a measured 1.2 and 2.8 (Supardan and colleagues, 2019)."], "quench_ps": 13.8, "partly_crystallised": false, "strongest_bragg_peak_of_the_cations": 0.227, "barriers_ev": {"electrons": 1.105, "holes": 1.49}, "r2scan_gap_at_one_k_point_ev": 2.381, "largest_force_left_ev_angstrom": 0.053, "structure_from_learned_potential": {"lattice_angstrom": [[9.567, 5.524, 0.0], [-9.567, 5.524, 0.0], [0.0, 0.0, 44.436]], "sites_fractional": [["Ga", 0.9936, 0.4929, 0.6316], ["Ga", 0.1668, 0.8263, 0.6318], ["Ga", 0.0016, 0.9928, 0.6338], ["Ga", 0.1625, 0.3279, 0.631], ["Ga", 0.3337, 0.6595, 0.6287], ["Ga", 0.3334, 0.1578, 0.6297], ["Ga", 0.4939, 0.4885, 0.6313], ["Ga", 0.6671, 0.8245, 0.633], ["Ga", 0.4974, 0.9903, 0.6333], ["Ga", 0.6634, 0.3292, 0.6309], ["Ga", 0.8336, 0.6606, 0.631], ["Ga", 0.8283, 0.1576, 0.6323], ["N", 0.1629, 0.6582, 0.6173], ["N", 0.3337, 0.9908, 0.6165], ["N", 0.1649, 0.161, 0.6181], ["N", 0.3299, 0.4911, 0.6158], ["N", 0.5031, 0.8282, 0.6169], ["N", 0.4971, 0.3259, 0.6158], ["N", 0.663, 0.6573, 0.618], ["N", 0.8348, 0.9937, 0.6184], ["N", 0.6627, 0.16, 0.6184], ["N", 0.83, 0.4941, 0.6161], ["N", 0.0009, 0.8283, 0.6172], ["N", 0.994, 0.3255, 0.6173], ["Ga", 0.1657, 0.6657, 0.5731], ["Ga", 0.3338, 0.9984, 0.573], ["Ga", 0.166, 0.1657, 0.5735], ["Ga", 0.333, 0.4985, 0.5724], ["Ga", 0.5013, 0.8336, 0.5732], ["Ga", 0.4999, 0.3328, 0.5725], ["Ga", 0.6661, 0.6657, 0.5735], ["Ga", 0.8339, 0.9992, 0.5739], ["Ga", 0.6659, 0.1656, 0.5737], ["Ga", 0.833, 0.4994, 0.5727], ["Ga", 0.0004, 0.8332, 0.5733], ["Ga", 0.999, 0.3324, 0.5733], ["N", 0.0, 0.5, 0.5586], ["N", 0.1667, 0.8333, 0.5586], ["N", 0.0, 0.0, 0.5586], ["N", 0.1667, 0.3333, 0.5586], ["N", 0.3333, 0.6667, 0.5586], ["N", 0.3333, 0.1667, 0.5586], ["N", 0.5, 0.5, 0.5586], ["N", 0.6667, 0.8333, 0.5586], ["N", 0.5, 0.0, 0.5586], ["N", 0.6667, 0.3333, 0.5586], ["N", 0.8333, 0.6667, 0.5586], ["N", 0.8333, 0.1667, 0.5586], ["Ga", 0.0, 0.5, 0.5145], ["Ga", 0.1667, 0.8333, 0.5145], ["Ga", 0.0, 0.0, 0.5145], ["Ga", 0.1667, 0.3333, 0.5145], ["Ga", 0.3333, 0.6667, 0.5145], ["Ga", 0.3333, 0.1667, 0.5145], ["Ga", 0.5, 0.5, 0.5145], ["Ga", 0.6667, 0.8333, 0.5145], ["Ga", 0.5, 0.0, 0.5145], ["Ga", 0.6667, 0.3333, 0.5145], ["Ga", 0.8333, 0.6667, 0.5145], ["Ga", 0.8333, 0.1667, 0.5145], ["N", 0.1667, 0.6667, 0.5001], ["N", 0.3333, 1.0, 0.5001], ["N", 0.1667, 0.1667, 0.5001], ["N", 0.3333, 0.5, 0.5001], ["N", 0.5, 0.8333, 0.5001], ["N", 0.5, 0.3333, 0.5001], ["N", 0.6667, 0.6667, 0.5001], ["N", 0.8333, 1.0, 0.5001], ["N", 0.6667, 0.1667, 0.5001], ["N", 0.8333, 0.5, 0.5001], ["N", 0.0, 0.8333, 0.5001], ["N", 1.0, 0.3333, 0.5001], ["Ga", 0.1667, 0.6667, 0.4561], ["Ga", 0.3333, 1.0, 0.4561], ["Ga", 0.1667, 0.1667, 0.4561], ["Ga", 0.3333, 0.5, 0.4561], ["Ga", 0.5, 0.8333, 0.4561], ["Ga", 0.5, 0.3333, 0.4561], ["Ga", 0.6667, 0.6667, 0.4561], ["Ga", 0.8333, 1.0, 0.4561], ["Ga", 0.6667, 0.1667, 0.4561], ["Ga", 0.8333, 0.5, 0.4561], ["Ga", 0.0, 0.8333, 0.4561], ["Ga", 1.0, 0.3333, 0.4561], ["N", 0.0, 0.5, 0.4417], ["N", 0.1667, 0.8333, 0.4417], ["N", 0.0, 0.0, 0.4417], ["N", 0.1667, 0.3333, 0.4417], ["N", 0.3333, 0.6667, 0.4417], ["N", 0.3333, 0.1667, 0.4417], ["N", 0.5, 0.5, 0.4417], ["N", 0.6667, 0.8333, 0.4417], ["N", 0.5, 0.0, 0.4417], ["N", 0.6667, 0.3333, 0.4417], ["N", 0.8333, 0.6667, 0.4417], ["N", 0.8333, 0.1667, 0.4417], ["Ga", 0.0, 0.5, 0.3976], ["Ga", 0.1667, 0.8333, 0.3976], ["Ga", 0.0, 0.0, 0.3976], ["Ga", 0.1667, 0.3333, 0.3976], ["Ga", 0.3333, 0.6667, 0.3976], ["Ga", 0.3333, 0.1667, 0.3976], ["Ga", 0.5, 0.5, 0.3976], ["Ga", 0.6667, 0.8333, 0.3976], ["Ga", 0.5, 0.0, 0.3976], ["Ga", 0.6667, 0.3333, 0.3976], ["Ga", 0.8333, 0.6667, 0.3976], ["Ga", 0.8333, 0.1667, 0.3976], ["N", 0.1667, 0.6667, 0.3832], ["N", 0.3333, 1.0, 0.3832], ["N", 0.1667, 0.1667, 0.3832], ["N", 0.3333, 0.5, 0.3832], ["N", 0.5, 0.8333, 0.3832], ["N", 0.5, 0.3333, 0.3832], ["N", 0.6667, 0.6667, 0.3832], ["N", 0.8333, 1.0, 0.3832], ["N", 0.6667, 0.1667, 0.3832], ["N", 0.8333, 0.5, 0.3832], ["N", 0.0, 0.8333, 0.3832], ["N", 1.0, 0.3333, 0.3832], ["H", 0.3333, 1.0, 0.3603], ["H", 0.1667, 0.1667, 0.3603], ["H", 0.3333, 0.5, 0.3603], ["H", 0.5, 0.8333, 0.3603], ["H", 0.6667, 0.6667, 0.3603], ["H", 0.6667, 0.1667, 0.3603], ["H", 0.8333, 0.5, 0.3603], ["H", 0.0, 0.8333, 0.3603], ["H", 1.0, 0.3333, 0.3603], ["Ga", 0.0014, 0.4973, 0.9998], ["Ga", 0.1661, 0.8292, 0.9995], ["Ga", 0.0025, 0.0003, 0.0007], ["Ga", 0.1649, 0.3319, 0.0007], ["Ga", 0.3325, 0.6695, 0.9994], ["Ga", 0.335, 0.1673, 0.0022], ["Ga", 0.5035, 0.5051, 0.9984], ["Ga", 0.6636, 0.8352, 0.9981], ["Ga", 0.5015, 0.0073, 0.0008], ["Ga", 0.6684, 0.3394, 0.9993], ["Ga", 0.8367, 0.6702, 0.0017], ["Ga", 0.8321, 0.1654, 0.0019], ["N", 0.1655, 0.6637, 0.0149], ["N", 0.331, 0.9981, 0.0146], ["N", 0.168, 0.1676, 0.0152], ["N", 0.3343, 0.5008, 0.013], ["N", 0.499, 0.8374, 0.0141], ["N", 0.5014, 0.3382, 0.0142], ["N", 0.6678, 0.6711, 0.014], ["N", 0.833, 0.9973, 0.0139], ["N", 0.6691, 0.1738, 0.0151], ["N", 0.8363, 0.5016, 0.014], ["N", 0.003, 0.8351, 0.0152], ["N", 0.9994, 0.3315, 0.0153], ["Ga", 0.1666, 0.6662, 0.0584], ["Ga", 0.3327, 0.999, 0.0585], ["Ga", 0.1667, 0.1668, 0.0588], ["Ga", 0.3339, 0.5003, 0.0577], ["Ga", 0.5, 0.8337, 0.058], ["Ga", 0.5008, 0.3348, 0.0583], ["Ga", 0.6665, 0.6675, 0.058], ["Ga", 0.833, 0.9988, 0.0582], ["Ga", 0.667, 0.168, 0.0587], ["Ga", 0.8339, 0.4998, 0.0582], ["Ga", 0.0009, 0.8337, 0.0587], ["Ga", 0.0001, 0.3334, 0.0588], ["N", 0.0, 0.5, 0.0729], ["N", 0.1667, 0.8333, 0.0729], ["N", 0.0, 0.0, 0.0729], ["N", 0.1667, 0.3333, 0.0729], ["N", 0.3333, 0.6667, 0.0729], ["N", 0.3333, 0.1667, 0.0729], ["N", 0.5, 0.5, 0.0729], ["N", 0.6667, 0.8333, 0.0729], ["N", 0.5, 0.0, 0.0729], ["N", 0.6667, 0.3333, 0.0729], ["N", 0.8333, 0.6667, 0.0729], ["N", 0.8333, 0.1667, 0.0729], ["Ga", 0.0, 0.5, 0.1169], ["Ga", 0.1667, 0.8333, 0.1169], ["Ga", 0.0, 0.0, 0.1169], ["Ga", 0.1667, 0.3333, 0.1169], ["Ga", 0.3333, 0.6667, 0.1169], ["Ga", 0.3333, 0.1667, 0.1169], ["Ga", 0.5, 0.5, 0.1169], ["Ga", 0.6667, 0.8333, 0.1169], ["Ga", 0.5, 0.0, 0.1169], ["Ga", 0.6667, 0.3333, 0.1169], ["Ga", 0.8333, 0.6667, 0.1169], ["Ga", 0.8333, 0.1667, 0.1169], ["N", 0.1667, 0.6667, 0.1313], ["N", 0.3333, 1.0, 0.1313], ["N", 0.1667, 0.1667, 0.1313], ["N", 0.3333, 0.5, 0.1313], ["N", 0.5, 0.8333, 0.1313], ["N", 0.5, 0.3333, 0.1313], ["N", 0.6667, 0.6667, 0.1313], ["N", 0.8333, 1.0, 0.1313], ["N", 0.6667, 0.1667, 0.1313], ["N", 0.8333, 0.5, 0.1313], ["N", 0.0, 0.8333, 0.1313], ["N", 1.0, 0.3333, 0.1313], ["Ga", 0.1667, 0.6667, 0.1753], ["Ga", 0.3333, 1.0, 0.1753], ["Ga", 0.1667, 0.1667, 0.1753], ["Ga", 0.3333, 0.5, 0.1753], ["Ga", 0.5, 0.8333, 0.1753], ["Ga", 0.5, 0.3333, 0.1753], ["Ga", 0.6667, 0.6667, 0.1753], ["Ga", 0.8333, 1.0, 0.1753], ["Ga", 0.6667, 0.1667, 0.1753], ["Ga", 0.8333, 0.5, 0.1753], ["Ga", 0.0, 0.8333, 0.1753], ["Ga", 1.0, 0.3333, 0.1753], ["N", 0.0, 0.5, 0.1897], ["N", 0.1667, 0.8333, 0.1897], ["N", 0.0, 0.0, 0.1897], ["N", 0.1667, 0.3333, 0.1897], ["N", 0.3333, 0.6667, 0.1897], ["N", 0.3333, 0.1667, 0.1897], ["N", 0.5, 0.5, 0.1897], ["N", 0.6667, 0.8333, 0.1897], ["N", 0.5, 0.0, 0.1897], ["N", 0.6667, 0.3333, 0.1897], ["N", 0.8333, 0.6667, 0.1897], ["N", 0.8333, 0.1667, 0.1897], ["Ga", 0.0, 0.5, 0.2338], ["Ga", 0.1667, 0.8333, 0.2338], ["Ga", 0.0, 0.0, 0.2338], ["Ga", 0.1667, 0.3333, 0.2338], ["Ga", 0.3333, 0.6667, 0.2338], ["Ga", 0.3333, 0.1667, 0.2338], ["Ga", 0.5, 0.5, 0.2338], ["Ga", 0.6667, 0.8333, 0.2338], ["Ga", 0.5, 0.0, 0.2338], ["Ga", 0.6667, 0.3333, 0.2338], ["Ga", 0.8333, 0.6667, 0.2338], ["Ga", 0.8333, 0.1667, 0.2338], ["N", 0.1667, 0.6667, 0.2482], ["N", 0.3333, 1.0, 0.2482], ["N", 0.1667, 0.1667, 0.2482], ["N", 0.3333, 0.5, 0.2482], ["N", 0.5, 0.8333, 0.2482], ["N", 0.5, 0.3333, 0.2482], ["N", 0.6667, 0.6667, 0.2482], ["N", 0.8333, 1.0, 0.2482], ["N", 0.6667, 0.1667, 0.2482], ["N", 0.8333, 0.5, 0.2482], ["N", 0.0, 0.8333, 0.2482], ["N", 1.0, 0.3333, 0.2482], ["H", 0.3333, 1.0, 0.2711], ["H", 0.1667, 0.1667, 0.2711], ["H", 0.3333, 0.5, 0.2711], ["H", 0.5, 0.8333, 0.2711], ["H", 0.6667, 0.6667, 0.2711], ["H", 0.6667, 0.1667, 0.2711], ["H", 0.8333, 0.5, 0.2711], ["H", 0.0, 0.8333, 0.2711], ["H", 1.0, 0.3333, 0.2711], ["Sc", 0.6106, 0.834, 0.8098], ["O", 0.8468, 0.659, 0.6724], ["O", 0.4561, 0.8143, 0.7838], ["O", 0.2851, 0.1725, 0.7257], ["O", 0.5241, 0.0728, 0.9046], ["Sc", 0.7229, 0.2802, 0.7584], ["Sc", 0.3077, 0.9495, 0.8301], ["O", 0.1462, 0.7936, 0.9589], ["O", 0.5487, 0.1447, 0.7838], ["O", 0.4196, 0.4726, 0.7322], ["O", 0.0788, 0.6079, 0.7816], ["O", 0.3691, 0.2442, 0.9048], ["Sc", 0.0055, 0.7688, 0.8674], ["O", 0.6596, 0.3941, 0.8998], ["O", 0.2322, 0.5839, 0.7265], ["Zr", 0.6959, 0.5584, 0.9306], ["Sc", 0.9023, 0.1013, 0.7574], ["O", 0.0618, 0.2772, 0.7342], ["O", 0.7976, 0.1905, 0.9031], ["O", 0.8046, 0.9837, 0.795], ["O", 0.2981, 0.6065, 0.9005], ["O", 0.4505, 0.4475, 0.6719], ["Zr", 0.9728, 0.2946, 0.9324], ["Zr", 0.1064, 0.7918, 0.763], ["O", 0.6574, 0.3688, 0.9575], ["Sc", 0.8485, 0.8102, 0.7018], ["O", 0.1454, 0.3429, 0.6727], ["O", 0.0616, 0.7169, 0.9048], ["O", 0.0216, 0.4488, 0.9008], ["O", 0.492, 0.8189, 0.7254], ["O", 0.7542, 0.622, 0.7266], ["Sc", 0.0115, 0.8287, 0.9338], ["Sc", 0.2415, 0.2721, 0.7589], ["Sc", 0.3149, 0.4897, 0.694], ["O", 0.9069, 0.5606, 0.8462], ["Sc", 0.6271, 0.0452, 0.8701], ["O", 0.0111, 0.471, 0.9584], ["Sc", 0.8509, 0.1787, 0.8231], ["O", 0.3941, 0.153, 0.8449], ["O", 0.0277, 0.8512, 0.7282], ["Sc", 0.0873, 0.5691, 0.8261], ["O", 0.5017, 0.9565, 0.6746], ["Sc", 0.4076, 0.645, 0.7554], ["O", 0.1356, 0.295, 0.9594], ["O", 0.2522, 0.4648, 0.7806], ["Sc", 0.3808, 0.7325, 0.8636], ["O", 0.6312, 0.8423, 0.957], ["O", 0.2647, 0.9277, 0.7872], ["Sc", 0.964, 0.9375, 0.8093], ["Sc", 0.4597, 0.3008, 0.6972], ["Sc", 0.8412, 0.3704, 0.8748], ["O", 0.9542, 0.4683, 0.6727], ["Sc", 0.5003, 0.4085, 0.876], ["O", 0.0716, 0.1083, 0.7807], ["Sc", 0.6482, 0.015, 0.935], ["O", 0.3434, 0.1732, 0.9602], ["O", 0.259, 0.5601, 0.8388], ["O", 0.8347, 0.7414, 0.9025], ["O", 0.102, 0.2476, 0.9027], ["O", 0.8223, 0.1511, 0.9602], ["Sc", 0.1692, 0.4188, 0.8746], ["O", 0.5637, 0.5868, 0.8994], ["Sc", 0.7025, 0.7848, 0.8743], ["Zr", 0.182, 0.1615, 0.9345], ["Sc", 0.0768, 0.4468, 0.7569], ["O", 0.1955, 0.8354, 0.6733], ["Sc", 0.3975, 0.4935, 0.8164], ["O", 0.5266, 0.0601, 0.9607], ["Zr", 0.666, 0.9692, 0.7012], ["O", 0.325, 0.6677, 0.958], ["O", 0.3415, 0.137, 0.6708], ["O", 0.8964, 0.4096, 0.729], ["Sc", 0.2278, 0.1392, 0.8674], ["O", 0.0211, 0.9712, 0.6754], ["O", 0.6971, 0.8315, 0.6746], ["O", 0.4071, 0.3373, 0.7884], ["O", 0.8185, 0.9532, 0.726], ["O", 0.1237, 0.0024, 0.9034], ["O", 0.6151, 0.3491, 0.7292], ["O", 0.8298, 0.7732, 0.8412], ["O", 0.1139, 0.9646, 0.8415], ["Zr", 0.1878, 0.9887, 0.6998], ["O", 0.3428, 0.6501, 0.6698], ["Sc", 0.4625, 0.9674, 0.7587], ["O", 0.706, 0.4385, 0.7858], ["Sc", 0.9733, 0.3172, 0.6944], ["O", 0.9949, 0.3568, 0.8451], ["O", 0.8176, 0.148, 0.6751], ["Sc", 0.5272, 0.2789, 0.8107], ["O", 0.574, 0.8517, 0.8986], ["O", 0.5891, 0.4653, 0.836], ["O", 0.6753, 0.0938, 0.7382], ["O", 0.9457, 0.7681, 0.7899], ["O", 0.8906, 0.2696, 0.7818], ["Sc", 0.1509, 0.6357, 0.9316], ["Sc", 0.4755, 0.6761, 0.9313], ["O", 0.471, 0.9199, 0.8422], ["Zr", 0.7984, 0.4895, 0.6994], ["O", 0.186, 0.7558, 0.8482], ["Sc", 0.7845, 0.5956, 0.8171], ["O", 0.3048, 0.3525, 0.8552], ["O", 0.0326, 0.9993, 0.9593], ["O", 0.8455, 0.6781, 0.96], ["O", 0.5308, 0.5419, 0.9564], ["O", 0.6482, 0.3502, 0.6722], ["O", 0.2853, 0.8949, 0.7304], ["Sc", 0.3274, 0.786, 0.6969], ["O", 0.7562, 0.9852, 0.8505], ["Sc", 0.5987, 0.5011, 0.7548], ["Zr", 0.5098, 0.2067, 0.9312], ["O", 0.5604, 0.6382, 0.785], ["O", 0.716, 0.2228, 0.8439], ["O", 0.5309, 0.6945, 0.8443]]}, "structure_after_r2scan": {"lattice_angstrom": [[9.567, 5.524, 0.0], [-9.567, 5.524, 0.0], [0.0, 0.0, 44.436]], "sites_fractional": [["Ga", 0.9957, 0.4971, 0.6313], ["Ga", 0.1693, 0.8306, 0.632], ["Ga", 0.0043, 0.9968, 0.6337], ["Ga", 0.1646, 0.3325, 0.631], ["Ga", 0.3359, 0.6639, 0.6289], ["Ga", 0.3359, 0.1619, 0.6295], ["Ga", 0.4956, 0.4927, 0.6312], ["Ga", 0.6695, 0.8292, 0.6333], ["Ga", 0.5, 0.9945, 0.6331], ["Ga", 0.6658, 0.3338, 0.6308], ["Ga", 0.836, 0.6652, 0.6309], ["Ga", 0.8309, 0.1621, 0.6321], ["N", 0.1654, 0.6625, 0.6173], ["N", 0.3359, 0.9947, 0.6165], ["N", 0.1673, 0.1654, 0.6181], ["N", 0.3318, 0.4954, 0.6158], ["N", 0.5054, 0.832, 0.6169], ["N", 0.4993, 0.3301, 0.6159], ["N", 0.6651, 0.6616, 0.6181], ["N", 0.8371, 0.9978, 0.6184], ["N", 0.6651, 0.1644, 0.6183], ["N", 0.8321, 0.4984, 0.616], ["N", 0.0035, 0.8323, 0.6172], ["N", 0.996, 0.3294, 0.6171], ["Ga", 0.166, 0.6663, 0.5732], ["Ga", 0.334, 0.9988, 0.573], ["Ga", 0.1662, 0.1663, 0.5735], ["Ga", 0.3332, 0.4991, 0.5725], ["Ga", 0.5016, 0.834, 0.5732], ["Ga", 0.5001, 0.3333, 0.5726], ["Ga", 0.6663, 0.6662, 0.5736], ["Ga", 0.8342, 0.9997, 0.5739], ["Ga", 0.6661, 0.1661, 0.5737], ["Ga", 0.8331, 0.5, 0.5727], ["Ga", 0.0008, 0.8337, 0.5734], ["Ga", 0.9992, 0.3328, 0.5732], ["N", 0.0, 0.5, 0.5586], ["N", 0.1667, 0.8333, 0.5586], ["N", 0.0, 0.0, 0.5586], ["N", 0.1667, 0.3333, 0.5586], ["N", 0.3333, 0.6667, 0.5586], ["N", 0.3333, 0.1667, 0.5586], ["N", 0.5, 0.5, 0.5586], ["N", 0.6667, 0.8333, 0.5586], ["N", 0.5, 0.0, 0.5586], ["N", 0.6667, 0.3333, 0.5586], ["N", 0.8333, 0.6667, 0.5586], ["N", 0.8333, 0.1667, 0.5586], ["Ga", 0.0, 0.5, 0.5145], ["Ga", 0.1667, 0.8333, 0.5145], ["Ga", 0.0, 0.0, 0.5145], ["Ga", 0.1667, 0.3333, 0.5145], ["Ga", 0.3333, 0.6667, 0.5145], ["Ga", 0.3333, 0.1667, 0.5145], ["Ga", 0.5, 0.5, 0.5145], ["Ga", 0.6667, 0.8333, 0.5145], ["Ga", 0.5, 0.0, 0.5145], ["Ga", 0.6667, 0.3333, 0.5145], ["Ga", 0.8333, 0.6667, 0.5145], ["Ga", 0.8333, 0.1667, 0.5145], ["N", 0.1667, 0.6667, 0.5001], ["N", 0.3333, 1.0, 0.5001], ["N", 0.1667, 0.1667, 0.5001], ["N", 0.3333, 0.5, 0.5001], ["N", 0.5, 0.8333, 0.5001], ["N", 0.5, 0.3333, 0.5001], ["N", 0.6667, 0.6667, 0.5001], ["N", 0.8333, 1.0, 0.5001], ["N", 0.6667, 0.1667, 0.5001], ["N", 0.8333, 0.5, 0.5001], ["N", 0.0, 0.8333, 0.5001], ["N", 1.0, 0.3333, 0.5001], ["Ga", 0.1667, 0.6667, 0.4561], ["Ga", 0.3333, 1.0, 0.4561], ["Ga", 0.1667, 0.1667, 0.4561], ["Ga", 0.3333, 0.5, 0.4561], ["Ga", 0.5, 0.8333, 0.4561], ["Ga", 0.5, 0.3333, 0.4561], ["Ga", 0.6667, 0.6667, 0.4561], ["Ga", 0.8333, 1.0, 0.4561], ["Ga", 0.6667, 0.1667, 0.4561], ["Ga", 0.8333, 0.5, 0.4561], ["Ga", 0.0, 0.8333, 0.4561], ["Ga", 1.0, 0.3333, 0.4561], ["N", 0.0, 0.5, 0.4417], ["N", 0.1667, 0.8333, 0.4417], ["N", 0.0, 0.0, 0.4417], ["N", 0.1667, 0.3333, 0.4417], ["N", 0.3333, 0.6667, 0.4417], ["N", 0.3333, 0.1667, 0.4417], ["N", 0.5, 0.5, 0.4417], ["N", 0.6667, 0.8333, 0.4417], ["N", 0.5, 0.0, 0.4417], ["N", 0.6667, 0.3333, 0.4417], ["N", 0.8333, 0.6667, 0.4417], ["N", 0.8333, 0.1667, 0.4417], ["Ga", 0.0, 0.5, 0.3976], ["Ga", 0.1667, 0.8333, 0.3976], ["Ga", 0.0, 0.0, 0.3976], ["Ga", 0.1667, 0.3333, 0.3976], ["Ga", 0.3333, 0.6667, 0.3976], ["Ga", 0.3333, 0.1667, 0.3976], ["Ga", 0.5, 0.5, 0.3976], ["Ga", 0.6667, 0.8333, 0.3976], ["Ga", 0.5, 0.0, 0.3976], ["Ga", 0.6667, 0.3333, 0.3976], ["Ga", 0.8333, 0.6667, 0.3976], ["Ga", 0.8333, 0.1667, 0.3976], ["N", 0.1667, 0.6667, 0.3832], ["N", 0.3333, 1.0, 0.3832], ["N", 0.1667, 0.1667, 0.3832], ["N", 0.3333, 0.5, 0.3832], ["N", 0.5, 0.8333, 0.3832], ["N", 0.5, 0.3333, 0.3832], ["N", 0.6667, 0.6667, 0.3832], ["N", 0.8333, 1.0, 0.3832], ["N", 0.6667, 0.1667, 0.3832], ["N", 0.8333, 0.5, 0.3832], ["N", 0.0, 0.8333, 0.3832], ["N", 1.0, 0.3333, 0.3832], ["H", 0.3333, 1.0, 0.3603], ["H", 0.1667, 0.1667, 0.3603], ["H", 0.3333, 0.5, 0.3603], ["H", 0.5, 0.8333, 0.3603], ["H", 0.6667, 0.6667, 0.3603], ["H", 0.6667, 0.1667, 0.3603], ["H", 0.8333, 0.5, 0.3603], ["H", 0.0, 0.8333, 0.3603], ["H", 1.0, 0.3333, 0.3603], ["Ga", 0.001, 0.5, 0.9997], ["Ga", 0.1654, 0.8316, 0.9993], ["Ga", 0.0019, 0.0026, 0.0006], ["Ga", 0.1639, 0.3344, 0.0005], ["Ga", 0.3318, 0.6715, 0.9992], ["Ga", 0.3339, 0.1693, 0.0022], ["Ga", 0.5026, 0.5074, 0.9981], ["Ga", 0.6624, 0.8376, 0.9978], ["Ga", 0.5011, 0.0098, 0.0008], ["Ga", 0.6679, 0.3417, 0.9991], ["Ga", 0.8361, 0.6727, 0.0011], ["Ga", 0.8319, 0.1676, 0.0014], ["N", 0.1652, 0.6661, 0.0147], ["N", 0.3305, 0.0003, 0.0145], ["N", 0.1672, 0.1699, 0.0151], ["N", 0.3338, 0.5031, 0.0129], ["N", 0.4984, 0.8394, 0.014], ["N", 0.5009, 0.3402, 0.0141], ["N", 0.6673, 0.6732, 0.0137], ["N", 0.8323, 0.9995, 0.0137], ["N", 0.6695, 0.1762, 0.015], ["N", 0.8359, 0.5044, 0.0138], ["N", 0.0023, 0.837, 0.0149], ["N", 0.9987, 0.3338, 0.0151], ["Ga", 0.1666, 0.6665, 0.0582], ["Ga", 0.3326, 0.9992, 0.0585], ["Ga", 0.1665, 0.1671, 0.0588], ["Ga", 0.3338, 0.5005, 0.0576], ["Ga", 0.4998, 0.834, 0.058], ["Ga", 0.5007, 0.3351, 0.0582], ["Ga", 0.6665, 0.6678, 0.0578], ["Ga", 0.8328, 0.9991, 0.058], ["Ga", 0.6671, 0.1684, 0.0586], ["Ga", 0.8338, 0.5002, 0.0581], ["Ga", 0.0007, 0.8339, 0.0585], ["Ga", 0.9999, 0.3336, 0.0587], ["N", 0.0, 0.5, 0.0729], ["N", 0.1667, 0.8333, 0.0729], ["N", 0.0, 0.0, 0.0729], ["N", 0.1667, 0.3333, 0.0729], ["N", 0.3333, 0.6667, 0.0729], ["N", 0.3333, 0.1667, 0.0729], ["N", 0.5, 0.5, 0.0729], ["N", 0.6667, 0.8333, 0.0729], ["N", 0.5, 0.0, 0.0729], ["N", 0.6667, 0.3333, 0.0729], ["N", 0.8333, 0.6667, 0.0729], ["N", 0.8333, 0.1667, 0.0729], ["Ga", 0.0, 0.5, 0.1169], ["Ga", 0.1667, 0.8333, 0.1169], ["Ga", 0.0, 0.0, 0.1169], ["Ga", 0.1667, 0.3333, 0.1169], ["Ga", 0.3333, 0.6667, 0.1169], ["Ga", 0.3333, 0.1667, 0.1169], ["Ga", 0.5, 0.5, 0.1169], ["Ga", 0.6667, 0.8333, 0.1169], ["Ga", 0.5, 0.0, 0.1169], ["Ga", 0.6667, 0.3333, 0.1169], ["Ga", 0.8333, 0.6667, 0.1169], ["Ga", 0.8333, 0.1667, 0.1169], ["N", 0.1667, 0.6667, 0.1313], ["N", 0.3333, 1.0, 0.1313], ["N", 0.1667, 0.1667, 0.1313], ["N", 0.3333, 0.5, 0.1313], ["N", 0.5, 0.8333, 0.1313], ["N", 0.5, 0.3333, 0.1313], ["N", 0.6667, 0.6667, 0.1313], ["N", 0.8333, 1.0, 0.1313], ["N", 0.6667, 0.1667, 0.1313], ["N", 0.8333, 0.5, 0.1313], ["N", 0.0, 0.8333, 0.1313], ["N", 1.0, 0.3333, 0.1313], ["Ga", 0.1667, 0.6667, 0.1753], ["Ga", 0.3333, 1.0, 0.1753], ["Ga", 0.1667, 0.1667, 0.1753], ["Ga", 0.3333, 0.5, 0.1753], ["Ga", 0.5, 0.8333, 0.1753], ["Ga", 0.5, 0.3333, 0.1753], ["Ga", 0.6667, 0.6667, 0.1753], ["Ga", 0.8333, 1.0, 0.1753], ["Ga", 0.6667, 0.1667, 0.1753], ["Ga", 0.8333, 0.5, 0.1753], ["Ga", 0.0, 0.8333, 0.1753], ["Ga", 1.0, 0.3333, 0.1753], ["N", 0.0, 0.5, 0.1897], ["N", 0.1667, 0.8333, 0.1897], ["N", 0.0, 0.0, 0.1897], ["N", 0.1667, 0.3333, 0.1897], ["N", 0.3333, 0.6667, 0.1897], ["N", 0.3333, 0.1667, 0.1897], ["N", 0.5, 0.5, 0.1897], ["N", 0.6667, 0.8333, 0.1897], ["N", 0.5, 0.0, 0.1897], ["N", 0.6667, 0.3333, 0.1897], ["N", 0.8333, 0.6667, 0.1897], ["N", 0.8333, 0.1667, 0.1897], ["Ga", 0.0, 0.5, 0.2338], ["Ga", 0.1667, 0.8333, 0.2338], ["Ga", 0.0, 0.0, 0.2338], ["Ga", 0.1667, 0.3333, 0.2338], ["Ga", 0.3333, 0.6667, 0.2338], ["Ga", 0.3333, 0.1667, 0.2338], ["Ga", 0.5, 0.5, 0.2338], ["Ga", 0.6667, 0.8333, 0.2338], ["Ga", 0.5, 0.0, 0.2338], ["Ga", 0.6667, 0.3333, 0.2338], ["Ga", 0.8333, 0.6667, 0.2338], ["Ga", 0.8333, 0.1667, 0.2338], ["N", 0.1667, 0.6667, 0.2482], ["N", 0.3333, 1.0, 0.2482], ["N", 0.1667, 0.1667, 0.2482], ["N", 0.3333, 0.5, 0.2482], ["N", 0.5, 0.8333, 0.2482], ["N", 0.5, 0.3333, 0.2482], ["N", 0.6667, 0.6667, 0.2482], ["N", 0.8333, 1.0, 0.2482], ["N", 0.6667, 0.1667, 0.2482], ["N", 0.8333, 0.5, 0.2482], ["N", 0.0, 0.8333, 0.2482], ["N", 1.0, 0.3333, 0.2482], ["H", 0.3333, 1.0, 0.2711], ["H", 0.1667, 0.1667, 0.2711], ["H", 0.3333, 0.5, 0.2711], ["H", 0.5, 0.8333, 0.2711], ["H", 0.6667, 0.6667, 0.2711], ["H", 0.6667, 0.1667, 0.2711], ["H", 0.8333, 0.5, 0.2711], ["H", 0.0, 0.8333, 0.2711], ["H", 1.0, 0.3333, 0.2711], ["Sc", 0.632, 0.8396, 0.8095], ["O", 0.8517, 0.6692, 0.6722], ["O", 0.4776, 0.8296, 0.7845], ["O", 0.2945, 0.1865, 0.7249], ["O", 0.5179, 0.0806, 0.9053], ["Sc", 0.7322, 0.2952, 0.7582], ["Sc", 0.2986, 0.9633, 0.8309], ["O", 0.1452, 0.8009, 0.9586], ["O", 0.5638, 0.1593, 0.7844], ["O", 0.4287, 0.4869, 0.7323], ["O", 0.0859, 0.6213, 0.781], ["O", 0.3667, 0.2553, 0.9052], ["Sc", 0.0021, 0.7784, 0.8675], ["O", 0.6582, 0.4045, 0.8995], ["O", 0.2441, 0.5993, 0.7268], ["Zr", 0.6929, 0.5663, 0.9304], ["Sc", 0.914, 0.1179, 0.7572], ["O", 0.0735, 0.294, 0.7338], ["O", 0.7931, 0.2038, 0.9029], ["O", 0.8187, 0.005, 0.7949], ["O", 0.2963, 0.6196, 0.8995], ["O", 0.4534, 0.4553, 0.6718], ["Zr", 0.9702, 0.304, 0.9319], ["Zr", 0.1151, 0.8063, 0.763], ["O", 0.6564, 0.3758, 0.9576], ["Sc", 0.8555, 0.8217, 0.7019], ["O", 0.149, 0.3535, 0.6724], ["O", 0.0645, 0.7299, 0.9042], ["O", 0.0186, 0.4603, 0.9006], ["O", 0.5007, 0.8324, 0.7258], ["O", 0.7627, 0.6339, 0.7267], ["Sc", 0.011, 0.838, 0.9336], ["Sc", 0.2529, 0.2864, 0.7584], ["Sc", 0.3188, 0.498, 0.6944], ["O", 0.8983, 0.5748, 0.8464], ["Sc", 0.6182, 0.0579, 0.8699], ["O", 0.0096, 0.4783, 0.9582], ["Sc", 0.8401, 0.1915, 0.8224], ["O", 0.3913, 0.171, 0.845], ["O", 0.0355, 0.863, 0.7281], ["Sc", 0.0779, 0.58, 0.8257], ["O", 0.5088, 0.9651, 0.6743], ["Sc", 0.4204, 0.6594, 0.7555], ["O", 0.1334, 0.303, 0.9592], ["O", 0.2646, 0.4798, 0.7802], ["Sc", 0.3748, 0.742, 0.862], ["O", 0.6293, 0.8489, 0.9568], ["O", 0.2762, 0.9405, 0.7872], ["Sc", 0.9722, 0.9545, 0.8083], ["Sc", 0.4677, 0.3104, 0.6967], ["Sc", 0.8346, 0.3829, 0.8752], ["O", 0.9585, 0.4767, 0.6723], ["Sc", 0.4978, 0.4176, 0.8758], ["O", 0.0826, 0.1199, 0.7789], ["Sc", 0.6469, 0.0232, 0.9348], ["O", 0.3389, 0.1781, 0.9603], ["O", 0.2496, 0.5694, 0.8379], ["O", 0.8343, 0.7505, 0.901], ["O", 0.0994, 0.2576, 0.9022], ["O", 0.823, 0.1568, 0.9597], ["Sc", 0.1635, 0.4307, 0.8738], ["O", 0.5632, 0.5982, 0.8991], ["Sc", 0.6969, 0.7949, 0.8743], ["Zr", 0.1795, 0.1708, 0.9346], ["Sc", 0.0878, 0.4624, 0.7568], ["O", 0.2021, 0.844, 0.6733], ["Sc", 0.4004, 0.503, 0.8164], ["O", 0.5254, 0.0672, 0.961], ["Zr", 0.6735, 0.9817, 0.7012], ["O", 0.3224, 0.6715, 0.9578], ["O", 0.3489, 0.1455, 0.6705], ["O", 0.9068, 0.4247, 0.7287], ["Sc", 0.2248, 0.1546, 0.8679], ["O", 0.0285, 0.9797, 0.6751], ["O", 0.7032, 0.8419, 0.6747], ["O", 0.4157, 0.3489, 0.7882], ["O", 0.8284, 0.9688, 0.7258], ["O", 0.1208, 0.0133, 0.9034], ["O", 0.6241, 0.3618, 0.7289], ["O", 0.8162, 0.7927, 0.8379], ["O", 0.1104, 0.9792, 0.8422], ["Zr", 0.1962, 0.9994, 0.6997], ["O", 0.3467, 0.6582, 0.67], ["Sc", 0.4738, 0.9799, 0.7598], ["O", 0.7128, 0.4514, 0.7862], ["Sc", 0.9779, 0.3275, 0.6944], ["O", 0.985, 0.3665, 0.8451], ["O", 0.8237, 0.1581, 0.6748], ["Sc", 0.5364, 0.2905, 0.8115], ["O", 0.5756, 0.8641, 0.8986], ["O", 0.5871, 0.4781, 0.836], ["O", 0.683, 0.1097, 0.7374], ["O", 0.9561, 0.783, 0.7904], ["O", 0.8992, 0.2855, 0.7813], ["Sc", 0.1505, 0.6453, 0.9312], ["Sc", 0.4735, 0.6851, 0.9307], ["O", 0.4541, 0.9344, 0.845], ["Zr", 0.8054, 0.5008, 0.6992], ["O", 0.1736, 0.7656, 0.8469], ["Sc", 0.7794, 0.612, 0.8164], ["O", 0.3032, 0.3675, 0.8553], ["O", 0.031, 0.0065, 0.9592], ["O", 0.8441, 0.6859, 0.9593], ["O", 0.5281, 0.5476, 0.9562], ["O", 0.6547, 0.3603, 0.6718], ["O", 0.2955, 0.9095, 0.7304], ["Sc", 0.3352, 0.7968, 0.6972], ["O", 0.7429, 0.9982, 0.8487], ["Sc", 0.6062, 0.5112, 0.7547], ["Zr", 0.5056, 0.2138, 0.9318], ["O", 0.5773, 0.6491, 0.7853], ["O", 0.7058, 0.2389, 0.8438], ["O", 0.5253, 0.7038, 0.8439]]}, "definitions": "The barrier for holes is the channel's valence edge less the insulator's, and that for electrons is the insulator's conduction edge less the channel's. By our own rule, the glass's valence edge passes over one filled level for every 20 anions, which in oxides usually puts it 0.2 to 0.7 eV under the highest, and with nitrogen can put it further. Its conduction edge passes over up to as many empty levels that are spread over fewer than ten atoms.", "run_times": ["r²SCAN and HSE06 on the channel's crystal (4 atoms): 11 s on 16 vCPUs (Intel Xeon).", "melt, quench and vibrations of the glass with PET-MAD, 6 runs (104 atoms): 4,457 to 4,699 s each on 4 vCPUs (AMD EPYC).", "r²SCAN relaxation of the glass in the DFT code, 6 runs (104 atoms): 127 to 470 s each on 16 vCPUs (AMD EPYC, Intel Xeon).", "levels of the glass in the DFT code, once with HSE06 and twice with dielectric-dependent PBE0, 6 runs (104 atoms): 220 to 714 s each on 16 vCPUs (AMD EPYC, Intel Xeon).", "melt and quench of the insulator on the channel with PET-MAD, 10 runs (281 atoms): 727 to 2,314 s each on 16 vCPUs (AMD EPYC, Intel Xeon).", "r²SCAN relaxation of the stack in the DFT code, 10 runs (371 atoms): 341 to 900 s each on 16 vCPUs (AMD EPYC, Intel Xeon)."]}